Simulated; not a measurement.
{"formula": "V2MoS6", "space_group": "C2/m", "property": "electric field gradients and quadrupole couplings", "method": {"name": "r²SCAN+rVV10", "program": "dft", "known_error": "In our tests on 74 crystals, none a known magnet or with a U, 83 quadrupole couplings lay typically 10% from the measured ones, but small ones can be far off, and in four salts with nearly degenerate d orbitals Fe's Mössbauer splittings were mostly 1.6 to 3 times too large."}, "notes": ["The gradients are for atoms at rest. Vzz is the tensor's principal value of largest size. A coupling is the size of eQVzz/h, for the isotope's tabulated quadrupole moment Q (Stone, IAEA, INDC(NDS)-0833, 2021). A site's number counts its element's sites in the structure's order.", "The gradients are those of the magnetic state, whose order, uneven filling of the orbitals or slight distortion can give a site a gradient or an asymmetry that the structure's symmetry forbids. Where it makes a site's atoms differ, the largest is given. An NQR line leaves out the hyperfine field of that order, which would split it.", "The remaining notes are on the crystal's structure and ground state.", "Without a U, r²SCAN+rVV10 can turn an insulating sulfide or selenide with moments into a metal, as r²SCAN did GaV₄S₈ in our tests, though most such metals had no gap in HSE06 either.", "r²SCAN+rVV10 can give a metal moments that are too large, or that the real one lacks, and can choose the wrong order."], "caution": "Some of these results are doubtful; see the notes after them.", "values": {"sites": {"V": {"Vzz_1e21_V_per_m2": -4.71, "asymmetry": 0.17, "Vzz_axis": "at 43° to its shortest bond (to S)", "isotope": "51V", "quadrupole_coupling_size_MHz": 5.93, "highest_NQR_line_MHz": 1.27}, "Mo": {"Vzz_1e21_V_per_m2": -10.2, "asymmetry": 0.34, "isotope": "95Mo", "quadrupole_coupling_size_MHz": 5.43, "highest_NQR_line_MHz": 1.59}, "S1": {"Vzz_1e21_V_per_m2": -4.9, "asymmetry": 0.5, "isotope": "33S", "quadrupole_coupling_size_MHz": 8.21, "highest_NQR_line_MHz": 4.27}, "S2": {"Vzz_1e21_V_per_m2": -4.55, "asymmetry": 0.73, "isotope": "33S", "quadrupole_coupling_size_MHz": 7.64, "highest_NQR_line_MHz": 4.15}, "S3": {"Vzz_1e21_V_per_m2": -5.41, "asymmetry": 0.19, "isotope": "33S", "quadrupole_coupling_size_MHz": 9.08, "highest_NQR_line_MHz": 4.57}}}, "structure": {"cell": {"a": 15.209, "b": 3.187, "c": 7.07, "beta": 110.52}, "sites": [["V", "4i", 0.346, 0, 0.6932], ["Mo", "2a", 0, 0, 0], ["S", "4i", 0.1689, 0, 0.0823], ["S", "4i", 0.1733, 0, 0.5653], ["S", "4i", 0.502, 0, 0.7438]], "relaxed_in": "r²SCAN+rVV10", "starting_structure": "a calculated one from the Alexandria database"}, "ground_state": {"method": "r²SCAN+rVV10", "program": "dft", "energy_above_hull_meV_per_atom": 112, "magnetic_order": "antiferromagnetic"}, "notes_on_the_results": {"notes": ["By Löwdin's projections, V's d orbitals hold 3.77 electrons, and dxy + dx²−y² − (dxz + dyz)/2 − dz² is −0.17, with z along the axis of Vzz. These counts move charge from anions to cations, so they compare only between sites with like neighbours, and to about 0.03 electron. A positive imbalance makes Vzz more positive, but uneven p orbitals, which aren't counted, often outweigh it.", "At Mo, S1, S2 and S3, a coarser mesh of k-points may change the gradient by up to a quarter, or by 0.04 × 10²¹ V/m² where it is small."]}, "run_times": {"this_property": ["r²SCAN+rVV10 single point with electric field gradients, 2 runs (18 atoms, spin-polarised): 82 s (324 k-points) and 2.3 min (588 k-points) on 16 vCPUs (AMD EPYC).", "r²SCAN+rVV10 single point (18 atoms, 324 k-points, spin-polarised): 88 s on 16 vCPUs (AMD EPYC).", "Together these used 83 vCPU-minutes."]}}